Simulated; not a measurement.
{"formula": "Sc6Bi3Sb2Te", "space_group": "C2/m", "property": "orbital make-up of the electronic states", "method": {"name": "r²SCAN+rVV10, with Löwdin's projections of the states", "program": "our DFT code", "known_error": "In our tests on 61 crystals, our DFT code and VASP agreed within 0.05 eV on a centre and 1 point on a share nine times in ten, but another choice of orbitals often changes a share by 10 to 60% of itself, and typically moves a centre by 0.1 eV, or by 0.3 for an early metal's d and 0.7 for a metal's p."}, "notes": ["Our DFT code projects the states on free atoms' orbitals, made orthogonal by Löwdin's method, and our own script averages over energy, so counts and shares are approximate.", "A shell's centre is the mean energy of the middle 80% of its filled states, over all its element's atoms, and its marks are the means around their 10% and 90% points. Its count includes its share of the bonds, so a formally empty shell has one too.", "Energies are from the Fermi level, and states are counted down to −17 eV. A shell may have gaps between its marks, so its centre is a mean and needn't be a level. Weight in a distant band can pull a mark far out, and the centre too.", "Densities of states are of both spins, and are converged to about 5%, except beside narrow peaks and in dips. Those at the Fermi level are averaged over about 0.1 eV, so beside a steep edge they take in its tail.", "The rest of the states lies in shells that aren't named, such as most elements' outer s, or in no orbital, as between the atoms. Most metals' empty p shells aren't projected on, so their neighbours' counts and shares take in part of that weight.", "The d shell of Sc is wide enough to take in part of the neighbours' states, so its weight in the filled states and at the Fermi level can be too high.", "These states are calculated without spin–orbit coupling, which would split Bi 6p, Sb 5p and Te 5p."], "structure": {"cell": {"a": 18.255, "b": 4.186, "c": 8.372, "beta": 103.25}, "sites": [["Sc", "4i", 0.1684, 0, 0.5891], ["Sc", "4i", 0.1687, 0, 0.0796], ["Sc", "4i", 0.4977, 0, 0.2461], ["Bi", "2a", 0, 0, 0], ["Bi", "4i", 0.3349, 0, 0.6668], ["Sb", "4i", 0.3335, 0, 0.1674], ["Te", "2c", 0, 0, 0.5]], "relaxed_in": "r²SCAN+rVV10", "starting_structure": "a calculated one from the Alexandria database"}, "values": {"filled_shells": {"Sc 3d": {"electrons_per_atom": 1.8, "centre_eV": -2.53, "lower_mark_eV": -6.7, "upper_mark_eV": -0.8}, "Bi 6s": {"electrons_per_atom": 1.7, "centre_eV": -11.33, "lower_mark_eV": -11.8, "upper_mark_eV": -10.2}, "Bi 6p": {"electrons_per_atom": 4.0, "centre_eV": -2.76, "lower_mark_eV": -4.5, "upper_mark_eV": -1.5}, "Sb 5s": {"electrons_per_atom": 1.6, "centre_eV": -9.81, "lower_mark_eV": -10.2, "upper_mark_eV": -8.6}, "Sb 5p": {"electrons_per_atom": 4.1, "centre_eV": -2.93, "lower_mark_eV": -4.6, "upper_mark_eV": -1.7}, "Te 5s": {"electrons_per_atom": 1.7, "centre_eV": -12.65, "lower_mark_eV": -12.9, "upper_mark_eV": -11.5}, "Te 5p": {"electrons_per_atom": 4.7, "centre_eV": -4.3, "lower_mark_eV": -5.3, "upper_mark_eV": -2.6}}, "states_at_the_fermi_level_per_eV_per_atom": 0.25, "mean_states_per_eV_per_atom_in_ranges_from_the_fermi_level": {"−1.5 to 0 eV": 0.22, "−0.3 to 0 eV": 0.2, "0 to 0.3 eV": 0.36, "0 to 1.5 eV": 1.13}, "shares_at_the_fermi_level_percent": {"Sc 3d": 80, "Bi 6p": 8, "Sb 5p": 4, "Te 5p": 2, "the rest": 6}, "states_at_the_fermi_level_per_eV_per_atom_of_its_element": {"Sc 3d": 0.4, "Bi 6s": 0.001, "Bi 6p": 0.076, "Sb 5s": 0.001, "Sb 5p": 0.065, "Te 5s": 0.002, "Te 5p": 0.051}}, "ground_state": {"method": "r²SCAN+rVV10", "program": "our DFT code", "energy_above_hull_meV_per_atom": 12, "magnetic_order": "none"}, "notes_on_the_results": {"notes": ["Within 1.5 eV of the Fermi level the density of states, per eV and atom and averaged over about 0.1 eV, is highest (2.80) at the upper end of that range. Within 1.5 eV of the Fermi level it is lowest (0.13) at −0.70 eV."]}, "run_times": {"this_property": ["Our DFT code, r²SCAN+rVV10 single point with density of states (12 atoms, 405 k-points, 2,048-point k-mesh for the density of states): 94 s on 16 vCPUs (AMD EPYC)."]}}